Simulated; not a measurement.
{"formula": "La2NiRuB2N2", "space_group": "P-4m2", "property": "plasma frequency and Fermi velocity", "method": {"name": "r²SCAN", "program": "The DFT code and BoltzTraP2 26.3.1", "known_error": "In our tests on 28 metals, its plasma frequencies missed the measured ones by 13% in the median and were mostly too high, most of all in the magnets Fe and FeSn, at 1.7 and 2.6 times the measured."}, "notes": ["BoltzTraP2 interpolated the bands from 1116 irreducible k-points. The sums over the Fermi surface are at 300 K, without spin–orbit coupling. The plasma frequency is Drude's, unscreened. All electrons are taken to have one mean free path λ, which isn't calculated. Correlations that make electrons heavier are left out."], "structure": {"cell": {"a": 3.767, "c": 7.587}, "sites": [["La", "2g", 0, 0.5, 0.3255], ["Ni", "1a", 0, 0, 0], ["Ru", "1b", 0.5, 0.5, 0], ["B", "2g", 0, 0.5, 0.8552], ["N", "2g", 0, 0.5, 0.6598]], "relaxed_in": "r²SCAN", "starting_structure": "a calculated one from the Open Quantum Materials Database"}, "values": {"plasma_frequency_eV": 3.56, "rms_fermi_velocity_1e5_m_per_s": 5.2, "resistivity_times_mean_free_path_1e-16_ohm_m2": 21.0, "lowest_plasma_frequency_eV": 3.2, "highest_plasma_frequency_eV": 3.73, "resistivity_times_mean_free_path_along_best_axis_1e-16_ohm_m2": 18.4, "resistivity_times_mean_free_path_along_worst_axis_1e-16_ohm_m2": 29.1}, "ground_state": {"method": "r²SCAN", "program": "dft", "energy_above_hull_meV_per_atom": 0, "magnetic_order": "none"}, "notes_on_the_results": {"notes": ["The plasma frequency is 3.73 eV in the ab plane and 3.20 along c, with a root mean square of 3.56. On their own k-mesh, these sums have 0.24 states per eV and atom at the Fermi level.", "The resistivity times λ is 18.4 × 10⁻¹⁶ Ω m² in the ab plane and 29.1 along c, with a harmonic mean of 21.0."]}, "run_times": {"this_property": ["r²SCAN single point with band energies, 2 runs (8 atoms, 432 k-points): 17 s (bands at 75 k-points) and 24 s (bands at 192 k-points) on 4 vCPUs (AMD EPYC).", "r²SCAN single point with band energies, 5 runs (8 atoms, 432 k-points): from 13 s (bands at 450 k-points) to 21 s (bands at 1,116 k-points) on 16 vCPUs (AMD EPYC), summing to 84 s.", "BoltzTraP2, band interpolation and Boltzmann transport, 4 runs (8 atoms, 4 bands): from 3 s (75 irreducible k-points) to 12 s (1,116 irreducible k-points) on 4 vCPUs (AMD EPYC), summing to 23 s.", "Together these used 27 vCPU-minutes."]}}